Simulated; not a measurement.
{"formula": "La2Pd3Ga", "space_group": "Fmmm", "property": "relaxed structure and formation energy", "method": {"name": "r²SCAN", "program": "dft", "known_error": "On alloys and other crystals with few anions or none in our tests, it missed measured formation enthalpies by 0.05 eV per atom and volumes by 1.5% on average. Its competing phases and elements may have used any of our builds. Put on one zero, their energies agreed within 0.13 meV per atom in nine of ten, but about one magnetic run in fifty ended in another state."}, "notes": ["A learned potential took the relaxation's first steps, and DFT finished it. No distortion of lower symmetry was looked for, except any that an order of spins or orbitals brings, so the crystal may be unstable against one.", "The hull is built from a list of measured and predicted phases of these elements, in the same method. Most of those were relaxed by a learned potential and then loosely by DFT, which in a few left the potential's cell as it was.", "In our tests the cohesive energies of 22 transition metals missed by 0.4 eV per atom on average, and a compound carries its elements' errors in proportion.", "The states at the Fermi level are averaged over about 0.1 eV.", "A label such as La1 counts that element's sites, in the structure's order.", "The formation energy is relative to double hcp La, fcc Pd (ferromagnetic in r²SCAN, unlike the real metal; the moments lower that metal by about 10 meV per Pd atom) and α-Ga.", "Our list of phases has no other structure of this formula, so none was compared."], "values": {"formation_energy_eV_per_atom": -0.839, "energy_above_hull_meV_per_atom": 49, "cohesive_energy_eV_per_atom": 4.67, "band_gap_eV": 0.0, "states_at_fermi_level_per_eV_per_atom": 0.62, "unenhanced_sommerfeld_coefficient_mJ_per_K2_per_mol_of_atoms": 1.46, "density_g_per_cm3": 8.13, "volume_Å3_per_atom": 22.69, "magnetic_order": "none", "dimensions_of_bonding": 3, "is_polar": false, "nearest_neighbours_Å": {"Pd–Ga": 2.48, "La–Pd": 3.16}, "neighbours": {"La1": "8 Pd (4 at 3.16 and 4 at 3.25 Å), 4 Ga at 3.25 Å and 2 La at 3.89 Å", "La2": "10 Pd (4 at 3.21, 2 at 3.23 and 4 at 3.37 Å), 2 Ga at 3.25 Å and 2 La at 3.85 and 3.92 Å", "Pd1": "1 Ga at 2.49 Å, 2 Pd at 2.72 Å and 6 La (2 at 3.23 and 4 at 3.25 Å)", "Pd2": "1 Ga at 2.48 Å, 2 Pd at 2.69 and 2.72 Å and 6 La (2 at 3.16, 2 at 3.21 and 2 at 3.37 Å)", "Ga": "3 Pd (2 at 2.48 and 1 at 2.49 Å) and 6 La at 3.25 Å"}, "lowest_mixture_of_other_formulas": [{"formula": "La3Pd5", "space_group": "Fdd2", "share_of_atoms": 0.444, "formation_energy_eV_per_atom": -0.879, "structure_is_by_analogy": true}, {"formula": "LaPdGa", "space_group": "Pnma", "share_of_atoms": 0.333, "formation_energy_eV_per_atom": -0.89, "structure_is_by_analogy": true}, {"formula": "LaPd2Ga", "space_group": "Pnma", "share_of_atoms": 0.222, "formation_energy_eV_per_atom": -0.898, "structure_is_from": "the Materials Project"}], "energy_above_that_mixture_meV_per_atom": 49}, "structure": {"cell": {"a": 7.775, "b": 9.143, "c": 15.324}, "sites": [["La", "8f", 0.25, 0.25, 0.25], ["La", "8g", 0.2477, 0, 0], ["Pd", "8i", 0, 0, 0.1689], ["Pd", "16m", 0, 0.2351, 0.4123], ["Ga", "8i", 0, 0, 0.3312]], "relaxed_in": "r²SCAN", "before_relaxation": {"source": "a calculated one from the Alexandria database", "space_group": "Fmmm", "cell": {"a": 7.697, "b": 9.184, "c": 15.529}, "sites": [["La", "8f", 0.25, 0.25, 0.25], ["La", "8g", 0.2471, 0, 0], ["Pd", "8i", 0, 0, 0.1701], ["Pd", "16m", 0, 0.2359, 0.4126], ["Ga", "8i", 0, 0, 0.3317]]}}, "notes_on_the_results": {"notes": ["No lower state came from starting with parallel or opposed spins."]}, "run_times": {"relaxation_and_ground_state": ["The learned potential PET-MAD, first guess at the structure, which DFT may not use (12 atoms): 9 s on 4 vCPUs (Intel Xeon).", "r²SCAN single point, 7 runs (12 atoms): from 15 s (128 k-points, light settings) to 46 s (128 k-points, spin-polarised, light settings) on 4 vCPUs (Intel Xeon), summing to 3.8 min.", "r²SCAN single point, 5 runs: from 13 s (12 atoms, 400 k-points) to 58 s (24 atoms, 64 k-points, spin-polarised, light settings) on 16 vCPUs, summing to 2.4 min.", "r²SCAN relaxation (12 atoms, 189 k-points, 6 steps): 40 s on 16 vCPUs (Intel Xeon).", "r²SCAN single point with band energies (12 atoms, 189 k-points, bands at 137 k-points): 20 s on 16 vCPUs (AMD EPYC).", "Together these used 70 vCPU-minutes."]}}